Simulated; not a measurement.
{"formula": "Ba4NiFe3O12", "space_group": "R-3m", "property": "electric field gradients and quadrupole couplings", "method": {"name": "r²SCAN+U (U = 2.4 eV on Ni and 2.5 eV on Fe)", "program": "our DFT code", "known_error": "In our tests on 74 crystals, none a known magnet or with a U, 83 quadrupole couplings lay typically 10% from the measured ones, but small ones can be far off, and in four salts with nearly degenerate d orbitals Fe's Mössbauer splittings were mostly 1.6 to 3 times too large."}, "notes": ["The gradients are for atoms at rest. Vzz is the tensor's principal value of largest size. A coupling is the size of eQVzz/h, for the isotope's tabulated quadrupole moment Q (Stone, IAEA, INDC(NDS)-0833, 2021). A site's number counts its element's sites in the structure's order.", "The gradient at Ni is less sure than the known error says. In our repeats of gradients over 0.3 × 10²¹ V/m² that passed our other checks, our DFT code's and VASP's sizes differed by over a quarter at 17 of 48 sites of Ni and 12 of 44 of Ir, against 4% of all others.", "The gradients are those of the magnetic state, whose order, uneven filling of the orbitals or slight distortion can give a site a gradient or an asymmetry that the structure's symmetry forbids. Where it makes a site's atoms differ, the largest is given. An NQR line leaves out the hyperfine field of that order, which would split it.", "The remaining notes are on the crystal's structure and ground state.", "r²SCAN+U can choose the wrong magnetic order, or give one to a crystal that really has none."], "caution": "The crystal's structure or ground state is in some doubt; see the notes after the results.", "structure": {"cell": {"a": 5.666, "c": 27.812}, "sites": [["Ba", "6c", 0, 0, 0.2123], ["Ba", "6c", 0, 0, 0.372], ["Ni", "3a", 0, 0, 0], ["Fe", "3b", 0, 0, 0.5], ["Fe", "6c", 0, 0, 0.0904], ["O", "18h", 0.1473, 0.8527, 0.9574], ["O", "18h", 0.1653, 0.8347, 0.1263]], "relaxed_in": "r²SCAN+U (U = 2.4 eV on Ni and 2.5 eV on Fe)", "starting_structure": "a calculated one from the Open Quantum Materials Database"}, "values": {"sites": {"Ba1": {"Vzz_1e21_V_per_m2": 5.5, "asymmetry": 0.0, "isotope": "137Ba", "quadrupole_coupling_size_MHz": 31.4, "highest_NQR_line_MHz": 15.7}, "Ba2": {"Vzz_1e21_V_per_m2": 6.36, "asymmetry": 0.0, "isotope": "137Ba", "quadrupole_coupling_size_MHz": 36.3, "highest_NQR_line_MHz": 18.2}, "Ni": {"Vzz_1e21_V_per_m2": 0.68, "asymmetry": 0.0, "isotope": "61Ni", "quadrupole_coupling_size_MHz": 2.64, "highest_NQR_line_MHz": 1.32}, "Fe1": {"Vzz_1e21_V_per_m2": 1.13, "asymmetry": 0.0}, "Fe2": {"Vzz_1e21_V_per_m2": -0.85, "asymmetry": 0.0}, "O1": {"Vzz_1e21_V_per_m2": -11.0, "asymmetry": 0.48, "Vzz_axis": "at right angles to c", "isotope": "17O", "quadrupole_coupling_size_MHz": 6.81, "highest_NQR_line_MHz": 1.96}, "O2": {"Vzz_1e21_V_per_m2": 12.2, "asymmetry": 0.01, "Vzz_axis": "towards a neighbouring Fe", "isotope": "17O", "quadrupole_coupling_size_MHz": 7.57, "highest_NQR_line_MHz": 2.27}}}, "ground_state": {"method": "r²SCAN+U", "program": "our DFT code", "energy_above_hull_meV_per_atom": 9, "magnetic_order": "ferromagnetic", "kind_of_order_is_decided_in_this_method": false}, "notes_on_the_results": {"notes": ["By Löwdin's projections, O1's p orbital along the axis of Vzz holds 1.80 electrons, and the two across it 1.56 each on average; O2's p orbital along the axis of Vzz holds 1.50 electrons, and the two across it 1.75 each on average. These counts move charge from anions to cations, so they compare only between sites with like neighbours, and to about 0.03 electron. In our tests such counts followed large changes of a gradient, but not always those of about 10%.", "At Ba1, Ba2, Ni, Fe1 and Fe2, a coarser mesh of k-points may change the gradient by up to a quarter, or by 0.04 × 10²¹ V/m² where it is small.", "The remaining notes are on the crystal's structure and ground state.", "The magnetic order is undecided, since the lowest states are too close to rank with confidence.", "The Fe ions lie on a symmetry axis and, by a rough count from the net moment, may have their d level partly filled, and no run started from a Jahn–Teller distortion that alternates from ion to ion. So r²SCAN+U could have missed a gap that needs such a distortion, or an order of the orbitals or charges.", "The electrons with a U may settle in several states, and this is the lowest that a search found in this cell.", "The crystal comes out as a metal with its U, which suits insulators: a U favours moments, and an order of charges or orbitals that would open a gap can be missed."]}, "run_times": {"this_property": ["Our DFT code, r²SCAN+U single point with electric field gradients, 2 runs (20 atoms, spin-polarised): 39 s (392 k-points) and 84 s (864 k-points) on 16 vCPUs (AMD EPYC).", "Our DFT code, r²SCAN+U single point (20 atoms, 392 k-points, spin-polarised): 41 s on 16 vCPUs (AMD EPYC).", "Together these used 44 vCPU-minutes."]}}